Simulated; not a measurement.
{"formula": "K4CaMn3F12", "space_group": "Im-3m", "property": "orbital make-up of the electronic states", "method": {"name": "r²SCAN+U (U = 1.7 eV on Mn), with Löwdin's projections of the states", "program": "our DFT code", "known_error": "In our tests on eleven compounds of Cr to Ni, VASP's U, which acts on other orbitals than our DFT code's, gave the d states 1 to 9 points more of the valence edge, in one made the lowest empty state another band's, and moved the d states' centre up by up to 0.4 eV and the anion's p down by up to 0.6 in the five where those were compared, while another choice of orbitals often changes a share by 10 to 60% of itself."}, "notes": ["Our DFT code projects the states on free atoms' orbitals, made orthogonal by Löwdin's method, and our own script averages over energy, so counts and shares are approximate.", "A shell's centre is the mean energy of the middle 80% of its filled states, over all its element's atoms, and its marks are the means around their 10% and 90% points. Its count includes its share of the bonds, so a formally empty shell has one too.", "What a shell has below the lowest energy that is counted, as in the 2s bands of N, O and F, is left out, so its count can be short.", "Energies are from the valence-band top, and states are counted down to −12 eV, or −17 for K 3p. A shell may have gaps between its marks, so its centre is a mean and needn't be a level. Weight in a distant band can pull a mark far out, and the centre too.", "The U lowers the filled states of the shell that it acts on and raises the empty ones, so these figures depend on its size.", "The shares of the highest filled and the lowest empty state are means over any states that are degenerate with them. Those within 0.3 eV can differ, since a flatter band nearby can outweigh that state.", "The empty d shell of Ca is projected on for the shares, and not for the counts.", "The d shell of Ca is wide enough to take in part of the neighbours' states, so its weight in the filled states can be too high.", "The remaining notes are on the crystal's structure and ground state.", "In our tests on five chlorides and bromides, the gap in r²SCAN with a U was up to 1.5 eV too narrow. We have tested no fluoride, whose gap may be several eV too narrow.", "r²SCAN+U can choose the wrong magnetic order, or give one to a crystal that really has none."], "caution": "Some of these results are doubtful; see the notes after them.", "values": {"filled_shells": {"K 3p": {"electrons_per_atom": 6.0, "centre_eV": -13.01, "lower_mark_eV": -13.1, "upper_mark_eV": -12.9}, "Mn 3d": {"electrons_per_atom": 5.1, "centre_eV": -1.75, "lower_mark_eV": -5.2, "upper_mark_eV": -0.2}, "F 2p": {"electrons_per_atom": 5.8, "centre_eV": -4.31, "lower_mark_eV": -5.4, "upper_mark_eV": -3.2}}, "shares_within_0.3_eV_of_the_valence_band_top_percent": {"Mn 3d": 72, "F 2p": 25, "the rest": 3}, "shares_within_0.3_eV_of_the_conduction_band_bottom_percent": {"F 2p": 2, "Mn 3d": 1, "the rest": 98}, "shares_of_the_highest_filled_state_percent": {"Mn 3d": 70, "F 2p": 28, "the rest": 2}, "shares_of_the_lowest_empty_state_percent": {"Mn 3d": 1, "the rest": 99}}, "structure": {"cell": {"a": 8.5}, "sites": [["K", "8c", 0.25, 0.25, 0.25], ["Ca", "2a", 0, 0, 0], ["Mn", "6b", 0, 0.5, 0.5], ["F", "12d", 0.25, 0, 0.5], ["F", "12e", 0.2572, 0, 0]], "relaxed_in": "r²SCAN+U (U = 1.7 eV on Mn)", "starting_structure": "a calculated one from the Alexandria database"}, "ground_state": {"method": "r²SCAN+U", "program": "our DFT code", "energy_above_hull_meV_per_atom": 12, "magnetic_order": "antiferromagnetic"}, "notes_on_the_results": {"notes": ["The highest energy at which K 3p holds most of the states is −12.92 eV, and the next band begins 6.65 eV above that.", "The rest of the states lies in shells that aren't named, such as most elements' outer s, or in no orbital, as between the atoms. At the conduction-band bottom it is so large that the named shells are a poor description. Most metals' empty p shells aren't projected on, so their neighbours' counts and shares take in part of that weight."]}, "run_times": {"this_property": ["Our DFT code, r²SCAN+U single point with density of states, 2 runs (40 atoms, 3×3×3 k-mesh, 7×7×7 k-mesh for the density of states, spin-polarised): 54 to 87 s each on 16 vCPUs (Intel Xeon).", "Of these, the runs added for the analysis of the shells (methods run: r²SCAN+U) used 14 vCPU-minutes.", "Of these, the runs added for the analysis of the band edges (methods run: r²SCAN+U) used 23 vCPU-minutes.", "A calculation may also rest on runs that weren't added for it."]}}